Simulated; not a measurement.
{"formula": "Hf2CuAl", "space_group": "P4/mmm", "property": "Bader charges", "method": {"name": "r²SCAN, with Bader's analysis of the density", "program": "our DFT code", "known_error": "In our tests on over 100 crystals, our DFT code's and VASP's mean charges of an element differed by 0.01 e in the median, and by about 0.3 e at most, in perchlorates, where our DFT code's match a calculation with all the electrons."}, "notes": ["A Bader charge is not an oxidation state: in a salt it's usually smaller, and in an alloy it also counts how the atoms share the space.", "Our own script averages the atoms' charges, and gives any maximum of the density on a bond between two like atoms of a non-metal or metalloid to those atoms.", "Electrons between the atoms, as in an electride, count as an atom's unless the density has a maximum there.", "The values leave out spin–orbit coupling."], "structure": {"cell": {"a": 3.026, "c": 7.64}, "sites": [["Hf", "2g", 0, 0, 0.236], ["Cu", "1c", 0.5, 0.5, 0], ["Al", "1d", 0.5, 0.5, 0.5]], "relaxed_in": "r²SCAN", "starting_structure": "a calculated one from the Alexandria database"}, "values": {"mean_charges_e": {"Hf": 0.9, "Cu": -1.11, "Al": -0.68}, "mean_basin_volumes_Å3": {"Hf": 16.7, "Cu": 17.4, "Al": 19.2}}, "ground_state": {"method": "r²SCAN", "program": "our DFT code", "energy_above_hull_meV_per_atom": 105, "magnetic_order": "none"}, "run_times": {"this_property": ["Our DFT code, r²SCAN single point with Bader charges (4 atoms, 2,904 k-points): 23 s on 4 vCPUs (Intel Xeon)."]}}